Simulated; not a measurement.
{"formula": "SrPdSbO6", "space_group": "P312", "property": "relaxed structure and formation energy", "method": {"name": "r²SCAN", "program": "dft", "known_error": "On oxides and halides in our tests, it missed measured formation enthalpies by 0.07 eV per atom and volumes by 1% on average. Its competing phases and elements may have used any of our builds. Put on one zero, their energies agreed within 0.13 meV per atom in nine of ten, but about one magnetic run in fifty ended in another state."}, "notes": ["A learned potential took the relaxation's first steps, and DFT finished it. No distortion of lower symmetry was looked for, except any that an order of spins or orbitals brings, so the crystal may be unstable against one.", "The values with spin–orbit coupling rest on a further run, with no atom moved and the spins started along c. All the others leave it out.", "The hull is built from a list of measured and predicted phases of these elements, in the same method. Most of those were relaxed by a learned potential and then loosely by DFT, which in a few left the potential's cell as it was.", "In our tests the cohesive energies of 22 transition metals missed by 0.4 eV per atom on average, and a compound carries its elements' errors in proportion.", "The states at the Fermi level are averaged over about 0.1 eV.", "Our list of phases has no other structure of this formula, so none was compared.", "Without a U, r²SCAN can turn an insulating oxide or halide with moments into a metal.", "r²SCAN can give a metal moments that are too large, or that the real one lacks, and can choose the wrong order."], "caution": "Some of these results are doubtful; see the notes after them.", "values": {"formation_energy_eV_per_atom": -1.487, "energy_above_hull_meV_per_atom": 94, "cohesive_energy_eV_per_atom": 4.32, "band_gap_eV": 0.0, "states_at_fermi_level_per_eV_per_atom": 0.58, "unenhanced_sommerfeld_coefficient_mJ_per_K2_per_mol_of_atoms": 1.38, "density_g_per_cm3": 5.33, "volume_Å3_per_atom": 14.25, "magnetic_order": "ferromagnetic", "kind_of_order_is_decided_in_this_method": true, "net_moment_μB_per_formula_unit": 1.0, "formation_energy_with_spin_orbit_eV_per_atom": -1.485, "band_gap_with_spin_orbit_eV": 0.0, "states_at_fermi_level_with_spin_orbit_per_eV_per_atom": 0.58, "dimensions_of_bonding": 3, "is_polar": false, "nearest_neighbours_Å": {"Pd–O": 1.98, "Sb–O": 1.99, "Sr–O": 2.52}, "neighbours": {"Sr": "6 O at 2.52 Å [SrO₆ octahedron, angles 84 to 97°]", "Pd": "6 O at 1.98 Å [PdO₆ octahedron, angles 81 to 95°]", "Sb": "6 O at 1.99 Å [SbO₆ octahedron, angles 81 to 95°]", "O": "1 Pd at 1.98 Å, 1 Sb at 1.99 Å (Pd–O–Sb 99°) and 1 Sr at 2.52 Å"}, "shortest_distances_of_other_pairs_Å": {"Pd–Sb": 3.02}, "lowest_mixture_of_other_formulas": [{"formula": "SrSb2O6", "space_group": "P-31m", "share_of_atoms": 0.5, "formation_energy_eV_per_atom": -2.081, "structure_is_from": "the Materials Project"}, {"formula": "Sr2Pd3O8", "space_group": "C2/m", "share_of_atoms": 0.333, "formation_energy_eV_per_atom": -1.389, "structure_is_from": "Alexandria"}, {"formula": "SrPd8O16", "space_group": "P-1", "share_of_atoms": 0.107, "formation_energy_eV_per_atom": -0.712, "structure_is_by_analogy": true}, {"formula": "O2", "space_group": "C2/m", "share_of_atoms": 0.06, "formation_energy_eV_per_atom": -0.028, "structure_is_from": "the Materials Project"}], "energy_above_that_mixture_meV_per_atom": 94}, "structure": {"cell": {"a": 5.23, "c": 5.416}, "sites": [["Sr", "1a", 0, 0, 0], ["Pd", "1d", "1/3", "2/3", 0.5], ["Sb", "1f", "2/3", "1/3", 0.5], ["O", "6l", 0.0021, 0.3729, 0.7029]], "relaxed_in": "r²SCAN", "before_relaxation": {"source": "a calculated one from the Alexandria database", "space_group": "P312", "cell": {"a": 5.309, "c": 5.459}, "sites": [["Sr", "1a", 0, 0, 0], ["Pd", "1d", "1/3", "2/3", 0.5], ["Sb", "1f", "2/3", "1/3", 0.5], ["O", "6l", 0.0009, 0.3716, 0.7043]]}}, "notes_on_the_results": {"notes": ["Through its 6 O, Sr shares corners with 6 Pd and 6 Sb. Through its 6 O, Pd shares edges with 3 Sb, and corners with 6 Sr. Through its 6 O, Sb shares edges with 3 Pd, and corners with 6 Sr.", "The formation energy is relative to fcc Sr (ferromagnetic in r²SCAN, unlike the real metal; the moments lower that metal by about 8 meV per Sr atom), fcc Pd (ferromagnetic in r²SCAN, unlike the real metal; the moments lower that metal by about 10 meV per Pd atom), rhombohedral Sb and O₂ molecules.", "The Pd ions lie on a symmetry axis and, by a rough count from the net moment, may have their d level partly filled. Uniform strains that split it led to no clearly lower state, but no run started from a Jahn–Teller distortion that alternates from ion to ion. So r²SCAN could have missed a gap that needs such a distortion, or an order of the orbitals or charges."]}, "run_times": {"relaxation_and_ground_state": ["The learned potential PET-MAD, first guess at the structure, which DFT may not use (9 atoms): 10 s on 4 vCPUs (Intel Xeon).", "r²SCAN single point, 8 runs (9 atoms): from 9 s (294 k-points, light settings) to 18 s (288 k-points, spin-polarised, light settings) on 4 vCPUs (AMD EPYC), summing to 1.9 min.", "r²SCAN single point, 7 runs (spin-polarised): from 7 s (18 atoms, 147 k-points, light settings) to 65 s (36 atoms, 72 k-points, light settings) on 16 vCPUs (AMD EPYC), summing to 2.5 min.", "r²SCAN relaxation, 4 runs (spin-polarised): from 15 s (9 atoms, 7×7×7 k-mesh, 5 steps) to 37 s (9 atoms, 300 k-points, 9 steps) on 16 vCPUs (AMD EPYC), summing to 1.9 min.", "r²SCAN single point with band energies, 3 runs (9 atoms, 10×10×10 k-mesh, spin-polarised): from 14 s (bands at 24 k-points) to 21 s (bands at 231 k-points) on 16 vCPUs (AMD EPYC), summing to 50 s.", "r²SCAN single point with density of states (9 atoms, 6×6×6 k-mesh, 12×12×12 k-mesh for the density of states, spin-polarised): 11 s on 16 vCPUs (AMD EPYC).", "r²SCAN+SOC single point with density of states (9 atoms, 6×6×6 k-mesh, 12×12×12 k-mesh for the density of states): 50 s on 16 vCPUs (AMD EPYC).", "Together these used 1.8 vCPU-hours."]}}